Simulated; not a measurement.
{"formula": "(NH4)2VF5", "space_group": "Pnma", "property": "refractive index and optical absorption", "method": {"name": "r²SCAN+U+rVV10 by independent particles, moved to HSE06's gap, without excitons, local fields, phonons or spin–orbit coupling", "program": "dft", "known_error": "We have no test on magnets, and in our tests on 54 other crystals with direct gaps over 1.2 eV, it missed the refractive index measured below the gap by 3% on average."}, "notes": ["In a magnet one shift for all transitions is crude, and those within an ion's own shell, which colour many such crystals, are missing. Local fields would lower the index and the absorption most for light polarised perpendicular to its chains.", "The onsets share the error of HSE06's gap. In our tests on 44 magnetic insulators of 3d metals, HSE06 missed the measured gap, mostly an edge of absorption, by 0.7 eV on average, and was usually too wide.", "The remaining notes are on the crystal's structure and ground state.", "In our tests on oxides, the gap in r²SCAN with a U missed measured ones by 0.5 eV on average, and was about as often too wide as too narrow.", "r²SCAN+U+rVV10 can choose the wrong magnetic order, or give one to a crystal that really has none."], "caution": "Some of these results are doubtful; see the notes after them.", "structure": {"cell": {"a": 6.166, "b": 7.502, "c": 11.095}, "sites": [["N", "4c", -0.0037, 0.25, 0.3654], ["N", "4c", 0.438, 0.25, 0.7984], ["H", "4c", 0.0661, 0.25, 0.642], ["H", "4c", 0.1594, 0.25, 0.3805], ["H", "4c", 0.2984, 0.25, 0.8491], ["H", "4c", 0.4686, 0.25, 0.2257], ["H", "8d", 0.0721, 0.6369, 0.5979], ["H", "8d", 0.0517, 0.637, 0.2461], ["V", "4a", 0, 0, 0], ["F", "4c", 0.1045, 0.25, 0.9723], ["F", "8d", 0.0936, 0.5467, 0.8388], ["F", "8d", 0.2184, 0.0567, 0.5599]], "relaxed_in": "r²SCAN+U+rVV10 (U = 1 eV on V)", "starting_structure": "a measured one from the Crystallography Open Database"}, "values": {"refractive_index_at_long_wavelengths": 1.49, "electronic_permittivity": 2.21, "refractive_index_at_589_nm": 1.5, "refractive_index_at_589_nm_by_polarisation": {"along a": 1.5, "along b": 1.48, "along c": 1.51}, "birefringence_at_long_wavelengths": 0.027, "birefringence_at_589_nm": 0.029, "abbe_number": 77, "onset_of_direct_absorption_at_1_per_μm_eV": 6.28, "onset_above_band_gap_eV": 2.49, "onset_of_direct_absorption_at_10_per_μm_eV": 7.49, "direct_absorption_at_589_nm_per_μm": 0, "efficiency_of_an_ideal_solar_cell_0.5_μm_thick_by_direct_absorption_percent": 0.0}, "ground_state": {"method": "r²SCAN+U+rVV10", "program": "dft", "energy_above_hull_meV_per_atom": 0, "magnetic_order": "antiferromagnetic", "kind_of_order_is_decided_in_this_method": false}, "notes_on_the_results": {"notes": ["Every transition is moved up by 1.76 eV, which makes the least direct gap 3.81 eV, as in HSE06. That is also its band gap, to within 0.02 eV.", "The transition across r²SCAN+U+rVV10's least direct gap, at Γ, is forbidden or nearly so: its Kane energy 2|p|²/m is under 0.01 eV. No transition at that point up to 3.0 eV higher has a mean Kane energy of 1 eV.", "Direct absorption that is under 1 per μm, but can still matter in a thick piece, begins at the least direct gap of 3.81 eV.", "Some polarisation reaches 1 per μm at 5.09 eV, but from 5.12 to 6.02 eV none does, and only at 7.40 eV do they all. By axis, it is first reached at 7.21 eV along a, 5.09 eV along b and 7.40 eV along c. In between, the strongest absorption falls back to 0.00 per μm, at 5.28 eV.", "Up to 11 eV, the mean ε₂, smoothed by 0.1 eV, has 5 peaks, of which the lowest in energy and the most prominent are 0.12 at 6.4 eV, 1.0 at 7.6 eV, 0.86 at 8.9 eV and 2.6 at 10.4 eV.", "A weaker band lies below the main absorption, and the onset at 1 per μm may be either's.", "The remaining notes are on the crystal's structure and ground state.", "The magnetic order is undecided, since the lowest states are too close to rank with confidence.", "The gap depends on the order: in r²SCAN+U+rVV10 and on the same k-points, another state, with a net moment of 1.0 μB per formula unit, has a gap that is 0.22 eV narrower."]}, "run_times": {"this_property": ["HSE06 single point with band energies (64 atoms, 18 k-points, bands at 7 k-points, spin-polarised): 2.4 min on 16 vCPUs (AMD EPYC).", "r²SCAN+U+rVV10 single point with independent-particle optics (64 atoms, 90 k-points, 289 bands, k·p interpolation between the k-points, spin-polarised): 2.9 min on 16 vCPUs (AMD EPYC).", "r²SCAN+U+rVV10 single point with independent-particle optics (64 atoms, 90 k-points, 1 k-point for the optics, 100 empty bands, spin-polarised): 2.0 min on 16 vCPUs (AMD EPYC).", "Together these used 1.9 vCPU-hours."]}}